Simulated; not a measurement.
{"formula": "ScCo3Ga2", "space_group": "P6/mmm", "property": "magnetic ground state among collinear orders", "method": {"name": "r²SCAN", "program": "dft", "known_error": "On metals of V to Ni other than oxides and halides in our tests, it told rightly whether a magnet has a net moment or is an antiferromagnet in 82 of 96, made strong magnets' net moments 14% too large on average, and gave moments to 13 of 22 that have no magnetic order. Its competing phases and elements may have used any of our builds. Put on one zero, their energies agreed within 0.13 meV per atom in nine of ten, but about one magnetic run in fifty ended in another state."}, "notes": ["The moments are spins alone, and a site's is that within a sphere whose radius is about 0.4 of its atom's shortest bond.", "A label such as Sc1 counts that element's sites, in the structure's order.", "r²SCAN puts the magnetic metals Cr, Fe and Co too low in energy beside many of their compounds, so one that has been made can seem unstable, most of all where that element is among its competing phases.", "Plain r²SCAN's moments in the antiferromagnetic metals that we tested were about right where the measured ones are large, but 1 to 2 μB too high where those are about 2 μB or less. Plain r²SCAN also gives moments, small or large, to many metals that have no magnetic order."], "caution": "Some of these results are doubtful; see the notes after them.", "structure": {"cell": {"a": 8.562, "c": 3.976}, "sites": [["Sc", "1a", 0, 0, 0], ["Sc", "2d", "1/3", "2/3", 0.5], ["Co", "3f", 0.5, 0, 0], ["Co", "6l", 0.1837, 0.3674, 0], ["Ga", "6k", 0.3118, 0, 0.5]], "relaxed_in": "r²SCAN", "starting_structure": "a guess, made by putting other elements into another crystal's structure, and relaxing or resizing it with learned potentials"}, "values": {"magnetic_order": "antiferromagnetic", "kind_of_order_is_decided_in_this_method": true, "net_moment_μB_per_formula_unit": 0.0, "site_moments_μB": {"Sc1": [0.3, -0.3], "Co1": [1.87, -1.87], "Co2": [1.27, -1.27]}, "list_of_orders": [{"order": "the ground state's order (spins opposed in none of the Co1–Co2 pairs at 2.35 Å, none of the Co2–Co2 pairs at 2.73 Å and all of the Co1–Co1 pairs at 3.97 Å)", "energy_meV_per_magnetic_atom": -18.5}, {"order": "parallel spins", "energy_meV_per_magnetic_atom": 0}, {"order": "spins opposed in 1/3 of the Co1–Co2 pairs at 2.35 Å, 2/3 of the Co2–Co2 pairs at 2.73 Å and all of the Co1–Co1 pairs at 3.97 Å", "energy_meV_per_magnetic_atom": 41}]}, "ground_state": {"method": "r²SCAN", "program": "dft", "energy_above_hull_meV_per_atom": 62}, "notes_on_the_results": {"notes": ["By their coarse meshes of k-points, the list's energies can be several meV off.", "Spins are parallel out to 3.84 Å, and opposed in all of the Co1–Co1 pairs at 3.98 Å and in all of the Co2–Co2 pairs at 3.98 Å. The spins form alternating (001) layers, 4.0 Å apart.", "This is the lowest state found from 40 collinear starts. The list's distances and energies, per Co, are from rougher runs with fewer k-points, on the structure relaxed from parallel spins. With the two compared states relaxed and with the full k-points, this state lies 16.2 meV per Co below parallel spins. The list leaves out further states, from +44 up."]}}